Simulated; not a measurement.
{"film": "amorphous In–Ga–Zn oxide (In:Ga:Zn = 2:1:1)", "defect": "an added water molecule", "series": "Water molecules in amorphous In–Ga–Zn oxide (In:Ga:Zn = 2:1:1), from site to site", "method": "Plane-wave PAW DFT in our DFT code, at the one k-point (¼, ¼, ¼) and at the film's own fixed lattice. r²SCAN found the structures, with the middle of a smooth cutoff at 330 eV in the searches and then at 540 eV. HSE06, DD-PBE0 and HISS are single points at those structures, at 510 eV. DD-PBE0 has 1/ε∞ = 0.267 of exact exchange, by the film's calculated ε∞, and HISS is a double range-separated hybrid. An even number of electrons was relaxed without spin, and then tested for a lower magnetic state in r²SCAN, but not in the hybrids. \"HSE06, relaxed\" is no single point, but has each structure converged again in HSE06. At each charge DFT relaxed starting structures about the site. Where a first round of those gave a form of the wanted sort, with an even number of electrons, a learned potential proposed more. The lowest form of that sort was taken, which needn't be the lowest in the cell. Where hops were searched, it then settled, step by step, into any lower minimum that it reaches with its charge kept, either over less than 0.2 eV or, if that minimum is no hop away, by a way no higher than its lowest hop. The film wasn't annealed about it. Only the neutral molecule was searched, whole or split into two hydroxyls. For those, each H in turn was also tried on every O within 6 Å of the chosen one, so they needn't be neighbours. The first starts lay within about 3.5 Å of the chosen O, and were followed wherever they relaxed to. No dispersion correction was added, which would lower a molecule's energy in the film. Its turning and rattling are treated as harmonic vibrations, which is crude in a wide void. A formation energy counts from the free molecule at rest. The edges are from a 2×2×2 mesh through Γ. Electrons that spread over more than a quarter of the atoms are the band's, and give no value. Atoms' charges and spins, lengths and harmonic wavenumbers are r²SCAN's, the last with all but the defect's own atoms held. A free energy adds the ideal gases, those atoms' modes and an O₂'s spin states, less the chosen O's three modes for each O of the film that those atoms include or replace, and no other change in the film's vibrations or edges. To see whether the glass itself had relaxed, each of r²SCAN's forms was undone and relaxed, which can miss a gain. A form one hop away wasn't, and may include one. It's the end of a hop that was recorded, and others may end lower. In, Ga and Zn count as bonded to O, F or N within 2.65, 2.35 and 2.5 Å, and to Cl within 0.35 more. Two anions are bonded within 2.1 Å, or 2.3 with Cl. A metal's count of O leaves out an added O₂. Its bond to O is broken or made if it passes that length by 0.15 Å on both sides. Coordinates are in Å from the middle of the defect's anions, or from the O that has most of a lone hole, as are a form's distances to the chosen site and to other forms. The film's change leaves out any atom that is added or taken out, with its bonds.", "film's_making": "The film is modelled by 8 cubic, periodic and stoichiometric cells of 171 atoms, with no surface and no hydrogen of their own. A learned potential cooled each from a melt, at 10 K/ps from 1,900 to 700 K, at no pressure. r²SCAN relaxed the cells to zero pressure, though a cube keeps a shear stress of about 1 GPa, and aged them: it put a vacancy (neutral, and +2) or a proton at each O, or a hydride beside each metal atom, relaxed, undid that and relaxed again, and kept any form that was over 0.04 eV lower with no O–O or metal–metal bond. A wider search can still find lower ones. A sputtered or ALD film isn't made so, and its structure may differ.", "known_errors": "At 30 sites of ten such defects in three compositions, r²SCAN's search was repeated with up to twice the starts and other random shakes. Of their 55 forms, 51 kept their energy within 0.05 eV. The other four differed by 0.3 to 0.5 eV (20 to 35% of r²SCAN's mean gap), two each way, so a search can miss a lower form. In cells four times as large, relaxed again in r²SCAN at the lower cutoff and with no new search, 55 formation energies moved by 0.13 eV, and 39 levels by 0.12 (root mean squares; both about 9% of that gap). Those of charged added O, of two holes and of two trapped electrons moved by up to 0.5. At the same structures, 16 r²SCAN levels differed in VASP by 0.04 eV, and 47 formation energies by 0.08 (root mean squares; 3 and 6% of that gap).", "lab_check": "No energy or level of this defect in an amorphous film was compared with a measurement, so those and their trends with composition are unchecked. In crystals, the enthalpies of making Zn(OH)₂, GaOOH and In(OH)₃ from their metals' oxides and water vapour were compared with measured ones, at 298 K and with r²SCAN's harmonic modes. HSE06's were 20% off (0.14 eV for each H₂O; a root mean square), within our bar of 0.2 eV, DD-PBE0's 19%, HISS's 18% and r²SCAN's 6%. HSE06's changes between metals were off by 97% of the measured changes (0.2 eV), which misses our bar of 50%, mostly as it binds GaOOH's water too weakly. The other hybrids' were about as far off, and r²SCAN's by 25%.", "cell": {"atoms": "In36 Ga18 Zn18 O99", "side_Å": 12.94, "film's_density_g/cm³": 6.1}, "site": "cell 8, site 95, an O that was chosen beside its cell's widest void", "cell's_gap_eV": {"r²SCAN": 1.18, "HSE06": 2.25, "DD-PBE0": 3.1, "HISS": 3.16, "HSE06, relaxed": 2.33}, "charges": [{"charge": "0", "starting_structures": "177", "it_is": "a whole molecule", "its_anions": [{"atom": "O", "its_metals_(and_how_many_O_each_has)": "Zn at 2.11 Å (5 O)", "Bader_charge_e": -1.27}], "hydrogen": [{"nearest_O_Å": 0.987, "next_O_Å": 1.83, "between_those_O_Å": 2.81, "nearest_O's_metals": "Zn at 2.11 Å (5 O)", "other_H_Å": 1.584, "Bader_charge_e": 0.63}, {"nearest_O_Å": 0.99, "next_O_Å": 1.75, "between_those_O_Å": 2.73, "nearest_O's_metals": "Zn at 2.11 Å (5 O)", "other_H_Å": 1.584, "Bader_charge_e": 0.63}], "from_the_chosen_site_Å": 2.93, "film's_change": {"furthest_move": "Zn by 0.22 Å"}, "atoms_within_3.5_Å_xyz": "O 0.00 0.00 0.00; H -0.04 -0.92 0.35; H -0.94 0.31 -0.08; Zn 1.43 0.12 -1.55; O -2.54 0.98 0.15; O -0.11 -2.71 0.71; O 2.65 1.22 -0.45; Zn 1.20 2.74 0.12; O 1.87 -1.82 -1.61; O 0.18 0.66 -3.03; O -1.56 -1.61 -2.28; O 1.57 2.17 1.93; O -0.40 3.24 -0.79; Zn -1.78 2.81 0.63; O -0.12 -1.23 3.17", "its_own_atoms'_wavenumbers_cm⁻¹": [3300, 3218, 1687, 852, 768, 678, 330, 182, 170], "formation_energy_eV": {"r²SCAN": -1.17, "HSE06": -0.89, "DD-PBE0": -0.91, "HISS": -0.95, "HSE06, relaxed": -0.89}, "to_add_for_a_free_energy_eV": {"against": "0.01 bar of H₂O", "100 °C": 0.83}, "lowest_form_of_the_other_sort": {"it_is": "two hydroxyls", "its_anions": [{"atom": "O", "its_metals_(and_how_many_O_each_has)": "Ga at 1.94 Å (5 O), Zn at 1.96 Å (5 O), Zn at 2.33 Å (5 O)", "Bader_charge_e": -1.32}, {"atom": "O", "its_metals_(and_how_many_O_each_has)": "Zn at 2.03 Å (5 O), Zn at 2.07 Å (5 O), Zn at 2.09 Å (5 O)", "Bader_charge_e": -1.25}], "hydrogen": [{"nearest_O_Å": 0.966, "next_O_Å": 2.57, "between_those_O_Å": 3.23, "nearest_O's_metals": "Zn at 2.03 Å (5 O), Zn at 2.07 Å (5 O), Zn at 2.09 Å (5 O)", "other_H_Å": 2.994, "Bader_charge_e": 0.58}, {"nearest_O_Å": 1.015, "next_O_Å": 1.52, "between_those_O_Å": 2.53, "nearest_O's_metals": "Ga at 1.94 Å (5 O), Zn at 1.96 Å (5 O), Zn at 2.33 Å (5 O)", "other_H_Å": 2.994, "Bader_charge_e": 0.62}], "from_the_chosen_site_Å": 5.08, "film's_change": {"furthest_move": "O by 0.98 Å", "move_over_0.5_Å": "1 O", "bonds_broken": "1 Zn–O", "bonds_made": "1 Ga–O"}, "its_own_atoms'_wavenumbers_cm⁻¹": [3744, 2697, 1340, 1035, 794, 632, 557, 418, 396, 348, 319, 217], "formation_energy_eV": {"r²SCAN": -1.1, "HSE06": -0.88, "DD-PBE0": -0.92, "HISS": -1.12, "HSE06, relaxed": -0.88}, "to_add_for_a_free_energy_eV": {"against": "0.01 bar of H₂O", "100 °C": 0.84}}}], "two_hydroxyls_over_the_whole_molecule_eV": {"r²SCAN": 0.07, "HSE06": 0.01, "DD-PBE0": -0.02, "HISS": -0.17, "HSE06, relaxed": 0.02}, "note_on_the_runs": "A run of rough relaxations has up to four, with the time of all and the steps of the longest.", "run_times": ["rough r²SCAN relaxations of a search, in our DFT code, 48 runs (171 to 174 atoms): 99 to 2,835 s each on 4 vCPUs (AMD EPYC, Intel Xeon).", "relaxations with a learned potential, and not DFT (174 atoms): 7 s on one shared H100.", "r²SCAN relaxation and single point, in our DFT code, 3 runs (171 to 174 atoms): 231 to 1,029 s each on 8 vCPUs (AMD EPYC, Intel Xeon).", "single points in HSE06, DD-PBE0, HISS, with the search for lower states, in our DFT code, 2 runs (174 atoms): 48 to 67 s each on one H100.", "HSE06 relaxation and single point, in our DFT code, 2 runs (174 atoms): 33 to 40 s each on one H100.", "r²SCAN force constants by finite differences, in our DFT code, 3 runs (171 to 174 atoms): 479 to 1,623 s each on 8 vCPUs (Intel Xeon).", "the molecule H₂O in each method, with its modes, in our DFT code (3 atoms): 161 s on 8 vCPUs (AMD EPYC).", "rough r²SCAN relaxations of a search, in our DFT code (171 atoms): 51 s on 8 vCPUs (AMD EPYC).", "single points in HSE06, DD-PBE0, HISS, with the search for lower states, in our DFT code (171 atoms): 50 s on one H200.", "HSE06 relaxation and single point, in our DFT code (171 atoms): 29 s on one H200.", "single points in r²SCAN, HSE06, DD-PBE0, HISS, with the search for lower states, in our DFT code (171 atoms): 142 s on one H100.", "single points in HSE06, with the search for lower states, in our DFT code (171 atoms): 44 s on one H200."]}